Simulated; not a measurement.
{"formula": "NaCu2NbS4", "space_group": "Ama2", "property": "Pockels effect", "method": {"name": "r²SCAN perturbation theory for χ⁽²⁾, the Raman tensors, the Born charges and the vibrations at Γ, in a clamped cell at 0 K and at low optical frequency", "program": "The DFT code, with our own scripts for combining those by Veithen, Gonze and Ghosez's formula", "known_error": "The error of these figures isn't known, since our tests against measurement counted no such run."}, "notes": ["Copper's filled 3d levels lie too high in r²SCAN, which often makes the gap far too narrow, so the electrons' response may be several times too large.", "The remaining notes are on the crystal's structure and ground state.", "r²SCAN puts Cu's and Ag's filled d levels too high, so such a compound's gap is typically 0.6 to 1.1 eV too narrow, and can close."], "caution": "Some of these results are doubtful; see the notes after them.", "values": {"largest_r_pm_per_V": null, "largest_n3r_pm_per_V": null, "largest_n3r_over_the_permittivity_along_the_field_pm_per_V": null}, "structure": {"cell": {"a": 7.526, "b": 18.361, "c": 5.542}, "sites": [["Na", "4b", 0.25, 0.171, 0], ["Cu", "4a", 0, 0, 0.0813], ["Cu", "4b", 0.25, 0.3971, 0.0673], ["Nb", "4b", 0.25, 0.3896, 0.5653], ["S", "4b", 0.25, 0.2936, 0.3066], ["S", "4b", 0.25, 0.4958, 0.3324], ["S", "8c", 0.0045, 0.3962, 0.8142]], "relaxed_in": "r²SCAN", "starting_structure": "a calculated one from the Materials Project"}, "ground_state": {"method": "r²SCAN", "program": "dft", "energy_above_hull_meV_per_atom": 24, "magnetic_order": "none"}, "notes_on_the_results": {"notes": ["This run failed a check, so its figures are only in these notes, as calculated, and aren't given as values. A polar vibration, at 7 cm⁻¹, is too near zero to tell whether the crystal would distort, since for such a vibration a real frequency under 22 cm⁻¹ can't be told from an imaginary one. That vibration's kinetic energy is 59% S, 20% Na and 19% Cu. The polar vibrations' springs are so weak, above all that of the one at 7 cm⁻¹, that an error of 0.06 eV/Å² in the force constants could change the result by more than a quarter.", "The electrons' response keeps r²SCAN's own gap, which is about 1.9 eV on its k-mesh, though a mesh can miss the band edges. The cell is clamped, as above its acoustic resonances, so the part that a piezoelectric strain adds is left out.", "r in pm/V, with its electrons' and its ions' parts in brackets, and x, y and z along a, b and c: r₅₁ = −13.7 (−1.29, −12.4), r₂₃ = +3.70 (+1.45, +2.25), r₄₂ = +2.36 (+1.10, +1.26), r₁₃ = −0.53 (−1.55, +1.02), r₃₃ = +0.30 (+0.11, +0.19), and symmetry gives the rest.", "The largest coefficient for any polarisation of the light and direction of the field is 13.7 pm/V, for light polarised at θ = 45° from z and φ = 0° from x, and a field along a. The clamped permittivity along that field is 159.", "Of that coefficient, taken as positive, the electrons give +1.30 pm/V and the ions +12.4. The ions' largest part comes from the vibration at 7 cm⁻¹ (+12.1 pm/V, with its kinetic energy 59% on S, 20% on Na and 19% on Cu). With the force constants stiffer by an assumed error of 0.06 eV/Å², the largest r would be about 2.49 pm/V. With them as much softer, it could change far more.", "The electrons' refractive index n at low frequency is 2.152 for light polarised along a, 2.052 along b and 2.357 along c. A field E changes the refractive index n by −n³rE/2.", "The product n³r reaches 157 pm/V, for about the same light and field as r.", "The ratio of n³r to the clamped permittivity along the field reaches 4.48 pm/V, for light polarised at θ = 66° from z and φ = 90° from x, and a field at θ = 24° from z and φ = 90° from x. There n is 2.094, the clamped permittivity is 7.35, and r is 3.59 pm/V, of which the electrons give +1.46 pm/V and the ions +2.13. The ions' largest parts come from the vibrations at 77 cm⁻¹ (+1.44 pm/V, with its kinetic energy 55% on Cu, 23% on S and 14% on Na) and 91 cm⁻¹ (+0.74 pm/V, with 43% on Na, 41% on Cu and 14% on S).", "The remaining notes are on the crystal's structure and ground state.", "In a separate calculation of its elastic constants at 0 K, a strain lowered the structure's energy, so it came out mechanically unstable. These values are for it undistorted."]}, "run_times": {"this_property": ["r²SCAN DFPT Raman tensors and χ⁽²⁾ with their ground state (16 atoms, 48 k-points, 180-point k-mesh for the density and further k-points of its own for the field's response): 2.8 min on 16 vCPUs (Intel Xeon).", "r²SCAN DFPT Γ-point phonons, permittivity and Born charges with their ground state (16 atoms, 48 k-points, further k-points of its own for the field's response): 2.0 min on 16 vCPUs (Intel Xeon).", "r²SCAN DFPT Γ-point phonons with their ground state (16 atoms, 162 k-points): 4.1 min on 16 vCPUs (Intel Xeon).", "Together these used 2.4 vCPU-hours."]}}